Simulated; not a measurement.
{"property": "formation energy and charge levels of a defect in a 2D semiconductor or insulator", "host": "monolayer SnS₂ (1T)", "formula": "SnS2", "defect": "an adatom of Ni", "symbol": "Ni_ad", "series": ["Adatoms on monolayer SnS₂, with what is put in changing", "Monolayers with Ni as an adatom, with the host changing"], "method": "Plane-wave PAW DFT in our DFT code, on a free-standing monolayer that repeats only in its plane, with no symmetry and no vibrations. r²SCAN+rVV10 made 93 rough relaxations in a cell of 36 sites at one k-point, from different sites, remade bonds, random moves and net spins, and from the lowest neutral shapes among 120 relaxations in the learned potential PET-MAD and in another. r²SCAN+rVV10 relaxed the lowest few at each charge in the main cell of 108 sites at Γ, and HSE06, which has no dispersion here, relaxed the lowest few of those, and each charge's shape at the next. r²SCAN+rVV10 also tried HSE06's lowest. rev-vdW-DF2 relaxed only r²SCAN+rVV10's lowest, or failing that HSE06's. Each of these three functionals has its own lattice, which is held. Forces were brought under 0.025 eV/Å. The charges from −2 to +2 were tried. The screened hybrid is a single point on HSE06's structure. It is r²SCAN with a share of exact exchange that follows the sheet's calculated screening, from 13% at short range to 100% at long range. Spin–orbit coupling is only in the values that name it, which are single points with any moment along the normal. Each listed charge's lowest state in the main cell was tested by our DFT code's search for lower electronic states. A charged cell is corrected to a lone defect by our own form of the dielectric-slab correction (after Komsa and others, Phys. Rev. X 4, 031044), with r²SCAN+rVV10's static polarisabilities and the far atoms' potentials.", "lab_check_and_known_error": "This kind missed its lab check for levels, sites and ionisation energies, and passed it for the type of doping. The levels were measured by tunnelling in Mo and W dichalcogenides on substrates, while these sheets are free, and are themselves uncertain by 0.1 to 0.35 eV. With spin–orbit shifts added, HSE06's one-electron levels missed 21 measured depths by 0.30 eV on average (14% of the gap, against a mark of 10%), mostly by being shallower, and ordered 87% of clearly different pairs rightly. Its charge transition levels missed 12 by 0.29 eV (15%), the screened hybrid's by 0.27 (14%), and both ordered only 55% rightly. HSE06 had the measured type of doping in 24 of 26 cases, and the site, shape or spin in 10 of 14, some of them measured on thicker crystals, and two hosts' ionisation energies missed by 3% on average. Before doubtful measurements were set aside those were 25 of 29, 10 of 15 and, for three hosts, 6%. No formation energy was checked against a measurement. In r²SCAN+rVV10, and mostly in Mo and W dichalcogenides, a cell about twice as large moved formation energies and levels by 0.02 eV on average (under 1% of the mean energy or gap), though a shallow carrier's can move by 0.2. In that functional VASP repeated 49 formation energies to 0.02 eV on average (0.7% of their mean size), and 99 levels to under 0.01 eV (0.3% of the gap). In 59 cases from across this kind, a search with three times the starts found an HSE06 state that was over 0.1 eV lower (4% of a typical gap) at 10 of 195 charges, by up to 0.85 eV, though at none in a Mo or W dichalcogenide.", "definitions": "A defect counts as named while its guests stay near their sites and no other atom leaves its own by most of a bond. Other defects of the same atoms, such as swaps, weren't searched in full. Charge transition levels are thermodynamic, between the lowest shapes and spins found at each charge, and include the weakly screened energy of charging a sheet in vacuum. Of the band gaps, only the screened hybrid's and G₀W₀'s have that energy too, so a level just beyond another method's edge (a negative depth) can be inside a free sheet's gap. The screened hybrid's depths can be a few tenths of an eV too large, as its gap is mostly wider than G₀W₀'s and lacks spin–orbit coupling. A substrate or a dielectric would narrow the gap, and make donors and acceptors shallower. A carrier spreads over the cell if its mean weight on the outer half of the atoms is over 60% of that on all. A charge that is only such a carrier isn't counted, and a method that doesn't hold a charge has no value for its levels. A defect that is positive at mid-gap acts as a donor, and one that is negative as an acceptor, while a neutral one may still be a deep trap. There two charges are given where a level lies within 0.1 eV, and a neutral defect's spread carrier counts as given up. The screening length is 2π times the in-plane polarisability. One-electron levels are Kohn–Sham eigenvalues above that method's valence band, aligned by the far atoms with no charge correction. They're among the ten bands on either side of the last filled one, less those that spread over the cell. Without spin or spin–orbit coupling each holds two electrons. HSE06's solid reservoirs have r²SCAN+rVV10's cells, which are scaled to its own minimum unless they hold layers, chains or molecules. In a limit that is rich in one of the host's elements, the monolayer sets the other's, and no further compound is considered. A method in which the monolayer is unstable against its elements has no such limits. Heights count from the bent sheet, and nearest atoms are in Å from the defect's middle, with z along the normal. Moments are Hirshfeld's. A small v is a vacancy.", "notes": ["The functionals differ over magnetic metals, and HSE06 suits them least, so formation energies from metallic Ni are less sure, though the levels don't rest on that. In HSE06, r²SCAN+rVV10 and rev-vdW-DF2 that metal has 0.9, 0.7 and 0.6 μB, and a cohesion of 3.4, 4.8 and 4.9 eV an atom.", "At the charge -2, HSE06 didn't hold a further electron at the defect.", "In HSE06 and the screened hybrid the charge +2 is stable over less than 0.15 eV, which is within the method's error."], "host_values": {"lattice_constants_Å": {"HSE06": [3.66], "r²SCAN+rVV10": [3.655], "rev-vdW-DF2": [3.683]}, "bonds_in_HSE06_Å": {"Sn–S": [2.56]}, "band_gap_eV": {"HSE06": 2.52, "screened hybrid": 3.58, "r²SCAN+rVV10": 1.95, "rev-vdW-DF2": 1.48, "r²SCAN+rVV10 with spin–orbit coupling": 1.96, "G₀W₀ from r²SCAN, on HSE06's structure": 3.38}, "valence_band_from_the_vacuum_eV": {"HSE06": -7.44, "screened hybrid": -8.03, "r²SCAN+rVV10": -7.11, "rev-vdW-DF2": -6.95, "r²SCAN+rVV10 with spin–orbit coupling": -7.11}, "static_screening_length_in_r²SCAN+rVV10_Å": 46.2, "carriers_trapped_by_the_perfect_sheet": {"about": "In the same cells and methods, the sheet with no defect was searched for a pair of holes or of electrons that traps itself, from joined atoms and broken bonds, and in HSE06 for a single carrier, from a few distortions. A positive depth means that they are lower trapped than in the band, and a negative one that the state is metastable. No barrier to trapping was calculated, and none of this was checked against a measurement.", "states": [{"carriers": "two holes", "structure_in_HSE06": "Of the host's atoms, these have drawn together: S–S from 3.66 to 2.11 Å. Of the host's atoms, these have drawn apart: S–Sn from 2.56 to 3.73 Å and S–Sn from 2.56 to 3.74 Å. The sheet bends by 0.2 Å across the cell.", "transition": "(+2/0)", "above_the_valence_band_eV": {"HSE06": 0.08, "screened hybrid": 0.51, "r²SCAN+rVV10": -0.37}}]}, "formation_energy_eV_per_formula_unit": {"HSE06": -1.36, "r²SCAN+rVV10": -1.38, "rev-vdW-DF2": -1.11}}, "formation_energy_when_neutral_eV": {"caution": "Some of these results are doubtful; see the notes after them.", "from fcc Ni": {"HSE06": 0.33, "r²SCAN+rVV10": 0.46, "rev-vdW-DF2": 0.21}, "notes_on_the_results": {"caution": ["At the charge 0 the adatom has sunk in and pushed the atom under it towards the other face, nearly as a split interstitial, so this isn't a plain adatom's value."]}}, "energy_released_as_the_free_neutral_atom_joins_the_sheet_eV": {"HSE06": 3.04, "r²SCAN+rVV10": 4.38, "rev-vdW-DF2": 4.67}, "charge_with_the_Fermi_level_at_mid_gap": {"HSE06": "+1", "screened hybrid": "+1", "r²SCAN+rVV10": "+1 or 0", "rev-vdW-DF2": "0"}, "charges_stable_within_the_gap": {"HSE06": [2, 1, 0], "screened hybrid": [2, 1, 0, -1]}, "charge_transition_levels": [{"transition": "(+2/+1)", "caution": "Some of these results are doubtful; see the notes after them.", "from_the_vacuum_eV": {"HSE06": -7.24, "screened hybrid": -7.38, "r²SCAN+rVV10": -7.59, "rev-vdW-DF2": -7.82, "r²SCAN+rVV10 with spin–orbit coupling": -7.59}, "above_the_valence_band_eV": {"HSE06": 0.2, "screened hybrid": 0.64, "r²SCAN+rVV10": -0.48, "rev-vdW-DF2": -0.87, "r²SCAN+rVV10 with spin–orbit coupling": -0.48}, "below_the_conduction_band_eV": {"HSE06": 2.33, "screened hybrid": 2.94, "r²SCAN+rVV10": 2.43, "rev-vdW-DF2": 2.36, "r²SCAN+rVV10 with spin–orbit coupling": 2.44}, "notes_on_the_results": {"caution": ["At the charge +1 the adatom has sunk in and pushed the atom under it towards the other face, nearly as a split interstitial, so this level may join two forms. In HSE06 and the screened hybrid the perfect sheet's own level for trapped holes is deeper than this one or within 0.2 eV of it, so in this step the defect holds them little better, if at all."]}}, {"transition": "(+1/0)", "caution": "Some of these results are doubtful; see the notes after them.", "from_the_vacuum_eV": {"HSE06": -5.82, "screened hybrid": -5.99, "r²SCAN+rVV10": -6.24, "rev-vdW-DF2": -6.49, "r²SCAN+rVV10 with spin–orbit coupling": -6.23}, "above_the_valence_band_eV": {"HSE06": 1.62, "screened hybrid": 2.04, "r²SCAN+rVV10": 0.88, "rev-vdW-DF2": 0.46, "r²SCAN+rVV10 with spin–orbit coupling": 0.88}, "below_the_conduction_band_eV": {"HSE06": 0.9, "screened hybrid": 1.55, "r²SCAN+rVV10": 1.08, "rev-vdW-DF2": 1.03, "r²SCAN+rVV10 with spin–orbit coupling": 1.08}, "notes_on_the_results": {"caution": ["At the charges +1 and 0 the adatom has sunk in and pushed the atom under it towards the other face, nearly as a split interstitial, so this isn't a plain adatom's value."]}}, {"transition": "(0/-1)", "caution": "Some of these results are doubtful; see the notes after them.", "from_the_vacuum_eV": {"HSE06": -4.75, "screened hybrid": -4.71}, "above_the_valence_band_eV": {"HSE06": 2.7, "screened hybrid": 3.32}, "below_the_conduction_band_eV": {"HSE06": -0.17, "screened hybrid": 0.27}, "notes_on_the_results": {"caution": ["At the charges 0 and -1 the adatom has sunk in and pushed the atom under it towards the other face, nearly as a split interstitial, so this isn't a plain adatom's value."]}}], "agreement_of_the_methods": "HSE06, r²SCAN+rVV10 and rev-vdW-DF2 agree on the sign of the formation energy from the elements, and span 0.25 eV, or 54% of the largest. HSE06, screened hybrid, r²SCAN+rVV10 and rev-vdW-DF2 disagree on its charge at mid-gap, though a level lies close to there. From the vacuum, the 4 functionals' (+2/+1) levels span 0.58 eV, or 23% of HSE06's gap. From the vacuum, the 4 functionals' (+1/0) levels span 0.67 eV, or 27% of HSE06's gap. From the vacuum, the 2 functionals' (0/-1) levels span 0.04 eV, or 2% of HSE06's gap.", "states": [{"charge": 2, "method": "HSE06", "net_spin_μB": 2, "structure": "One Ni lies 1.15 Å beyond the sheet's outer plane of atoms, in line with a site of S on the sheet's far side along the normal, with 3 S at 2.24 Å. Of the host's atoms, these have drawn apart: S–Sn from 2.56 to 3.04 Å (×3).", "largest_moments_μB": ["Ni 1.57", "S 0.10", "S 0.10", "S 0.10"], "Bader_charges_e": ["Ni +0.92"], "one_electron_levels_in_the_gap_eV": {"HSE06": ["2.36 (×2): down, empty, 58% on Ni, 31% on S, 11% on Sn"], "r²SCAN+rVV10 with spin–orbit coupling": ["1.33 (×2): empty", "1.78: empty"]}, "charge_correction_eV": 2.54, "nearest_atoms": ["Ni 0.00 0.00 2.69", "S 1.74 1.01 1.69", "S 0.00 -2.01 1.69", "S -1.74 1.01 1.69", "Sn 1.84 -1.06 0.11", "Sn 0.00 2.13 0.12", "Sn -1.84 -1.06 0.11"], "next_states_found": [{"higher_by_eV": {"HSE06": 0.3}, "net_spin_μB": 2, "structure": "One Ni lies 0.91 Å beyond the sheet's outer plane of atoms, in line with a site of Sn along the normal, with 3 S at 2.21 and 2.26 (×2) Å and 1 Sn at 2.89 Å. Of the host's atoms, these have drawn apart: S–Sn from 2.56 to 3.29 Å. The sheet bends by 0.2 Å across the cell."}, {"higher_by_eV": {"HSE06": 0.32}, "net_spin_μB": 2, "structure": "One Ni lies 1.03 Å beyond the sheet's outer plane of atoms, in line with a site of Sn along the normal, with 3 S at 2.25 Å and 1 Sn at 2.87 Å."}]}, {"charge": 1, "method": "HSE06", "net_spin_μB": 1, "structure": "One Ni lies 0.27 Å beyond the sheet's outer plane of atoms, in line with a site of Sn along the normal, with 3 S at 2.21 (×2) and 2.24 Å and 1 Sn at 2.44 Å. Of the host's atoms, these have drawn apart: S–Sn from 2.56 to 3.29 Å (×2).", "largest_moments_μB": ["Ni 0.98"], "Bader_charges_e": ["Ni +0.52"], "one_electron_levels_in_the_gap_eV": {"HSE06": ["2.29: up, empty, 59% on S, 32% on Sn, 9% on Ni", "0.09: down, filled, 80% on S, 13% on Ni, 7% on Sn", "2.42: down, empty, 60% on S, 32% on Sn, 8% on Ni"], "r²SCAN+rVV10 with spin–orbit coupling": ["0.11: filled", "0.21: filled", "0.29: filled", "1.34: empty", "1.72: empty", "1.84: empty"]}, "charge_correction_eV": 0.63, "nearest_atoms": ["Ni 0.00 0.00 1.63", "S -0.22 2.20 1.54", "S 1.79 -1.29 1.54", "S -1.92 -1.11 1.35", "Sn -0.21 -0.12 -0.80", "S 1.78 1.03 -1.54", "Sn 1.67 3.13 0.08", "Sn 3.54 -0.12 0.08"], "next_states_found": [{"higher_by_eV": {"HSE06": 0.47}, "net_spin_μB": 1, "structure": "One Ni lies 1.14 Å beyond the sheet's outer plane of atoms, in line with a site of S on the sheet's far side along the normal, with 3 S at 2.31 Å."}]}, {"charge": 0, "method": "HSE06", "net_spin_μB": 0, "structure": "One Ni lies 0.18 Å beyond the sheet's outer plane of atoms, in line with a site of Sn along the normal, with 3 S at 2.18 Å and 1 Sn at 2.34 Å. Of the host's atoms, these have drawn apart: S–Sn from 2.56 to 3.13 Å and S–Sn from 2.56 to 3.14 Å (×2).", "Bader_charges_e": ["Ni +0.26"], "one_electron_levels_in_the_gap_eV": {"HSE06": ["0.02 (×2): filled, 66% on S, 29% on Ni, 5% on Sn", "0.88 (×2): filled, 46% on Ni, 46% on S, 8% on Sn"], "r²SCAN+rVV10 with spin–orbit coupling": ["0.28 (×2): filled", "0.32 (×2): filled", "0.95 (×2): filled", "1.02 (×2): filled"]}, "nearest_atoms": ["Ni 0.00 0.00 1.52", "S 1.88 -1.09 1.43", "S -1.88 -1.09 1.43", "S 0.00 2.18 1.43", "Sn 0.00 0.00 -0.83", "S -1.97 1.14 -1.66", "S 1.97 1.14 -1.66", "S 0.00 -2.28 -1.66"], "next_states_found": [{"higher_by_eV": {"HSE06": 0.07}, "net_spin_μB": 2, "structure": "One Ni lies 0.23 Å beyond the sheet's outer plane of atoms, in line with a site of Sn along the normal, with 3 S at 2.26 (×2) and 2.28 Å and 1 Sn at 2.45 Å. Of the host's atoms, these have drawn apart: S–Sn from 2.56 to 3.23 Å and S–Sn from 2.56 to 3.33 Å (×2)."}]}, {"charge": -1, "method": "HSE06", "net_spin_μB": 1, "structure": "One Ni lies 0.19 Å beyond the sheet's outer plane of atoms, in line with a site of Sn along the normal, with 3 S at 2.23 Å and 1 Sn at 2.41 Å. Of the host's atoms, these have drawn apart: S–Sn from 2.56 to 3.25 Å (×3).", "largest_moments_μB": ["Ni 0.73"], "Bader_charges_e": ["Ni +0.36"], "one_electron_levels_in_the_gap_eV": {"HSE06": ["0.77 (×2): up, filled, 51% on S, 42% on Ni, 7% on Sn", "2.07: up, filled, 59% on S, 31% on Sn, 11% on Ni", "0.16 (×2): down, filled, 52% on S, 43% on Ni", "0.65: down, filled, 48% on S, 31% on Ni, 21% on Sn", "1.25 (×2): down, filled, 55% on Ni, 37% on S, 8% on Sn"]}, "charge_correction_eV": 0.56, "nearest_atoms": ["Ni 0.00 0.00 1.51", "S 0.00 2.22 1.46", "S 1.93 -1.11 1.46", "S -1.93 -1.11 1.46", "Sn 0.00 0.00 -0.90", "Sn -1.81 3.17 -0.01", "Sn 1.81 3.17 -0.01", "Sn -3.65 -0.02 -0.01", "Sn 1.84 -3.15 -0.01", "Sn 3.65 -0.02 -0.01", "Sn -1.84 -3.15 -0.01"]}], "lowest_neutral_shapes_of_the_search": [{"method": "r²SCAN+rVV10, roughly, in the small cell", "above_the_lowest_eV": 0.0, "net_spin_μB": 0, "structure": "One Ni lies 0.14 Å beyond the sheet's outer plane of atoms, in line with a site of Sn along the normal, with 3 S at 2.15 Å and 1 Sn at 2.36 Å. Of the host's atoms, these have drawn apart: S–Sn from 2.57 to 3.17 Å (×2) and S–Sn from 2.57 to 3.18 Å."}, {"method": "r²SCAN+rVV10, roughly, in the small cell", "above_the_lowest_eV": 1.36, "net_spin_μB": 0, "structure": "One Ni lies 1.03 Å beyond the sheet's outer plane of atoms, in line with a site of S on the sheet's far side along the normal, with 3 S at 2.17 Å."}], "run_times": ["r²SCAN+rVV10 single point in our DFT code (36 atoms): 12 s on 4 vCPUs (AMD EPYC).", "r²SCAN+rVV10 rough relaxations of the search, up to eight in turn, in our DFT code, 19 runs (37 atoms): 65 to 4,095 s each on 4 vCPUs (AMD EPYC, Intel Xeon).", "relaxations with a learned potential, and not DFT (37 atoms): 3 s on one shared H100.", "relaxations with the learned potential PET-MAD, and not DFT (37 atoms): 76 s on 16 vCPUs (Intel Xeon).", "r²SCAN+rVV10 single point in our DFT code, 5 runs (108 to 109 atoms): 27 to 100 s each on 16 vCPUs (AMD EPYC).", "r²SCAN+rVV10 relaxation in our DFT code, 12 runs (109 atoms): 85 to 406 s each on 16 vCPUs (AMD EPYC, Intel Xeon).", "HSE06 single point in our DFT code (108 atoms): 14 s on one H100.", "HSE06 relaxation in our DFT code, 13 runs (109 atoms): 17 to 37 s each on one H200.", "HSE06 relaxation in our DFT code (109 atoms): 244 s on 16 vCPUs (AMD EPYC).", "HSE06 search for a lower electronic state in our DFT code, 3 runs (109 atoms): 33 to 48 s each on one H200.", "r²SCAN+rVV10 search for a lower electronic state in our DFT code, 5 runs (109 atoms): 248 to 2,747 s each on 16 vCPUs (AMD EPYC, Intel Xeon).", "screened hybrid single point in our DFT code (108 atoms): 26 s on one H200.", "screened hybrid single point with a search for a lower electronic state in our DFT code, 4 runs (109 atoms): 42 to 96 s each on one H200.", "rev-vdW-DF2 single point in our DFT code (108 atoms): 23 s on 16 vCPUs (AMD EPYC).", "rev-vdW-DF2 relaxation with a search for a lower electronic state in our DFT code, 4 runs (109 atoms): 92 to 245 s each on 16 vCPUs (AMD EPYC).", "r²SCAN+rVV10 spin–orbit single point in our DFT code (108 atoms): 13 s on one H200.", "r²SCAN+rVV10 spin–orbit single point with a search for a lower electronic state in our DFT code, 3 runs (109 atoms): 17 to 29 s each on one H200.", "HSE06 search for a lower electronic state in our DFT code (109 atoms): 57 s on one H100."]}